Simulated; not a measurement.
{"formula": "CaMn(PO4)2", "space_group": "P-3", "property": "orbital make-up of the electronic states", "method": {"name": "r²SCAN+U (U = 1.7 eV on Mn), with Löwdin's projections of the states", "program": "our DFT code", "known_error": "In our tests on eleven compounds of Cr to Ni, VASP's U, which acts on other orbitals than our DFT code's, gave the d states 1 to 9 points more of the valence edge, in one made the lowest empty state another band's, and moved the d states' centre up by up to 0.4 eV and the anion's p down by up to 0.6 in the five where those were compared, while another choice of orbitals often changes a share by 10 to 60% of itself."}, "notes": ["Our DFT code projects the states on free atoms' orbitals, made orthogonal by Löwdin's method, and our own script averages over energy, so counts and shares are approximate.", "A shell's centre is the mean energy of the middle 80% of its filled states, over all its element's atoms, and its marks are the means around their 10% and 90% points. Its count includes its share of the bonds, so a formally empty shell has one too.", "What a shell has below the lowest energy that is counted, as in the 2s bands of N, O and F, is left out, so its count can be short.", "Energies are from the valence-band top, and states are counted down to −12 eV. A shell may have gaps between its marks, so its centre is a mean and needn't be a level. Weight in a distant band can pull a mark far out, and the centre too.", "The U lowers the filled states of the shell that it acts on and raises the empty ones, so these figures depend on its size.", "The shares of the highest filled and the lowest empty state are means over any states that are degenerate with them. Those within 0.3 eV can differ, since a flatter band nearby can outweigh that state.", "The rest of the states lies in shells that aren't named, such as most elements' outer s, or in no orbital, as between the atoms. Most metals' empty p shells aren't projected on, so their neighbours' counts and shares take in part of that weight.", "The empty d shell of Ca is projected on for the shares, and not for the counts.", "The d shell of Ca is wide enough to take in part of the neighbours' states, so its weight in the filled states can be too high.", "The remaining notes are on the crystal's structure and ground state.", "In our tests on oxides, the gap in r²SCAN with a U missed measured ones by 0.5 eV on average, and was about as often too wide as too narrow.", "r²SCAN+U can choose the wrong magnetic order, or give one to a crystal that really has none."], "caution": "The crystal's structure or ground state is in some doubt; see the notes after the results.", "values": {"filled_shells": {"Mn 3d": {"electrons_per_atom": 4.7, "centre_eV": -4.43, "lower_mark_eV": -7.1, "upper_mark_eV": -1.6}, "P 3p": {"electrons_per_atom": 1.0, "centre_eV": -5.17, "lower_mark_eV": -6.9, "upper_mark_eV": -2.4}, "O 2p": {"electrons_per_atom": 5.0, "centre_eV": -2.97, "lower_mark_eV": -6.8, "upper_mark_eV": -0.6}}, "shares_within_0.3_eV_of_the_valence_band_top_percent": {"O 2p": 94, "Mn 3d": 2, "Ca 3d": 1, "P 3p": 1, "the rest": 2}, "shares_within_0.3_eV_of_the_conduction_band_bottom_percent": {"Mn 3d": 52, "O 2p": 38, "P 3p": 1, "the rest": 9}, "shares_of_the_highest_filled_state_percent": {"O 2p": 97, "Mn 3d": 1, "P 3p": 1, "the rest": 2}, "shares_of_the_lowest_empty_state_percent": {"Mn 3d": 53, "O 2p": 36, "P 3p": 1, "the rest": 10}, "other_spins_edge_below_the_valence_band_top_eV": 0.05, "other_spins_edge_above_the_conduction_band_bottom_eV": 0.71, "top_and_bottom_have_opposite_spins": false}, "structure": {"cell": {"a": 4.737, "c": 6.89}, "sites": [["Ca", "1a", 0, 0, 0], ["Mn", "1b", 0, 0, 0.5], ["P", "2d", "1/3", "2/3", 0.2615], ["O", "2d", "1/3", "2/3", 0.0428], ["O", "6g", 0.0513, 0.3343, 0.3316]], "relaxed_in": "r²SCAN+U (U = 1.7 eV on Mn)", "starting_structure": "a calculated one from the Alexandria database"}, "ground_state": {"method": "r²SCAN+U", "program": "our DFT code", "energy_above_hull_meV_per_atom": 45, "magnetic_order": "ferromagnetic", "kind_of_order_is_decided_in_this_method": false}, "notes_on_the_results": {"notes": ["The remaining notes are on the crystal's structure and ground state.", "The crystal lies 45 meV per atom above another structure of this formula, one from OQMD in space group C2/m.", "The magnetic order is undecided, since the lowest states are too close to rank with confidence.", "The gap depends on the order: in r²SCAN+U and on the same k-points, another state, with opposed spins and no net moment, has a gap that is 0.06 eV wider."]}, "run_times": {"this_property": ["Our DFT code, r²SCAN+U single point with density of states, 2 runs (12 atoms, 144 k-points, 1,568-point k-mesh for the density of states, spin-polarised): 22 to 24 s each on 16 vCPUs (AMD EPYC).", "Of these, the runs added for the analysis of the shells (methods run: r²SCAN+U) used 5.9 vCPU-minutes.", "Of these, the runs added for the analysis of the band edges (methods run: r²SCAN+U) used 6.4 vCPU-minutes.", "A calculation may also rest on runs that weren't added for it."]}}